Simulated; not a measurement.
{"formula": "Sr2Ti2O5", "space_group": "Pbam", "property": "electric field gradients and quadrupole couplings", "method": {"name": "r²SCAN+U (U = 1.4 eV on Ti)", "program": "dft", "known_error": "These runs use the DFT code's usual PAW data, as the ground state did."}, "notes": ["The gradients are for atoms at rest. Vzz is the tensor's principal value of largest size. A coupling is the size of eQVzz/h, for the isotope's tabulated quadrupole moment Q (Stone, IAEA, INDC(NDS)-0833, 2021). A site's number counts its element's sites in the structure's order.", "The gradients are those of the magnetic state, whose order, uneven filling of the orbitals or slight distortion can give a site a gradient or an asymmetry that the structure's symmetry forbids. Where it makes a site's atoms differ, the largest is given. An NQR line leaves out the hyperfine field of that order, which would split it.", "The remaining notes are on the crystal's structure and ground state.", "r²SCAN+U can choose the wrong magnetic order, or give one to a crystal that really has none.", "A U can give moments to a compound with one d electron that really has none, as it does the metal SrVO₃, and VO₂, whose ions really pair."], "caution": "Some of these results are doubtful; see the notes after them.", "structure": {"cell": {"a": 5.559, "b": 11.06, "c": 3.873}, "sites": [["Sr", "4g", 0.2227, 0.1302, 0], ["Ti", "4h", 0.2352, 0.377, 0.5], ["O", "2b", 0, 0, 0.5], ["O", "4g", 0.202, 0.3939, 0], ["O", "4h", 0.0411, 0.742, 0.5]], "relaxed_in": "r²SCAN+U (U = 1.4 eV on Ti)", "starting_structure": "a calculated one from the Open Quantum Materials Database"}, "values": {"sites": {"Sr": {"Vzz_1e21_V_per_m2": 2.12, "asymmetry": 0.02, "isotope": "87Sr", "quadrupole_coupling_size_MHz": 15.6, "highest_NQR_line_MHz": 2.61}, "Ti": {"Vzz_1e21_V_per_m2": -2.48, "asymmetry": 0.93, "Vzz_axis": "towards a neighbouring O", "isotope": "49Ti", "quadrupole_coupling_size_MHz": 14.8, "highest_NQR_line_MHz": 2.89}, "O1": {"Vzz_1e21_V_per_m2": 2.08, "asymmetry": 0.92, "isotope": "17O", "quadrupole_coupling_size_MHz": 1.29, "highest_NQR_line_MHz": 0.345}, "O2": {"Vzz_1e21_V_per_m2": -1.81, "asymmetry": 0.07, "isotope": "17O", "quadrupole_coupling_size_MHz": 1.12, "highest_NQR_line_MHz": 0.336}, "O3": {"Vzz_1e21_V_per_m2": 2.05, "asymmetry": 0.89, "isotope": "17O", "quadrupole_coupling_size_MHz": 1.27, "highest_NQR_line_MHz": 0.341}}}, "ground_state": {"method": "r²SCAN+U", "program": "dft", "energy_above_hull_meV_per_atom": 71, "magnetic_order": "antiferromagnetic"}, "notes_on_the_results": {"notes": ["At Sr, O1, O2 and O3, a coarser mesh of k-points may change the gradient by up to a quarter, or by 0.04 × 10²¹ V/m² where it is small.", "Where the asymmetry is near 1, Vzz's sign and axis say little.", "The remaining notes are on the crystal's structure and ground state.", "Another structure of this formula, one from the Materials Project in space group Cm, lies 8 meV per atom below the crystal.", "The lowest calculated mixture of competing phases rests on the fitted energy of Ti, with which that metal's compounds are usually off by 0.1 eV for each of its atoms, and seldom by over 0.3. Alloys and other metal-rich compounds of Ti are left out in r²SCAN+U, and one of them might lower the mixture.", "The electrons with a U may settle in several states, and this is the lowest that a search found in this cell.", "The crystal comes out as a metal with its U, which suits insulators: a U favours moments, and an order of charges or orbitals that would open a gap can be missed."]}, "run_times": {"this_property": ["r²SCAN+U single point with electric field gradients (36 atoms, 210 k-points, spin-polarised): 2.3 min on 16 vCPUs (Intel Xeon).", "r²SCAN+U single point with electric field gradients on a coarser k-mesh as a check (36 atoms, 108 k-points, spin-polarised): 70 s on 16 vCPUs (Intel Xeon).", "Together these used 55 vCPU-minutes."]}}